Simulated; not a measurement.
{"formula": "K2PaUSe4", "space_group": "P2/m", "property": "Bader charges", "method": {"name": "r²SCAN+rVV10, with Bader's analysis of the density", "program": "our DFT code", "known_error": "In our tests on over 100 crystals, our DFT code's and VASP's mean charges of an element differed by 0.01 e in the median, and by about 0.3 e at most, in perchlorates, where our DFT code's match a calculation with all the electrons."}, "notes": ["A Bader charge is not an oxidation state: in a salt it's usually smaller, and in an alloy it also counts how the atoms share the space.", "Our own script averages the atoms' charges, and gives any maximum of the density on a bond between two like atoms of a non-metal or metalloid to those atoms.", "Electrons between the atoms, as in an electride, count as an atom's unless the density has a maximum there.", "The values leave out spin–orbit coupling.", "The remaining notes are on the crystal's structure and ground state.", "Few compounds of Pa have been made, so a missing competing phase is likelier than usual.", "A partly filled 5f shell has several states in r²SCAN, and a calculation can end in one that is up to 0.1 eV per atom above the lowest, with another gap and another ranking of the magnetic orders.", "The ground state's moments on protactinium and uranium are the spins alone, without the orbital moments that spin–orbit coupling brings. The real moments on protactinium and uranium, and their order, may be quite different, or they may vanish.", "r²SCAN puts the filled 5f levels of protactinium and uranium too high and the empty ones too low, which can close a gap.", "r²SCAN+rVV10 can give a metal moments that are too large, or that the real one lacks, and can choose the wrong order."], "caution": "The crystal's structure or ground state is in some doubt; see the notes after the results.", "values": {"mean_charges_e": {"K": 0.79, "Pa": 1.91, "U": 1.76, "Se": -1.31}, "mean_basin_volumes_Å3": {"K": 21.1, "Pa": 22.7, "U": 22.9, "Se": 36.6}}, "structure": {"cell": {"a": 7.284, "b": 4.159, "c": 8.077, "beta": 107.07}, "sites": [["K", "1a", 0, 0, 0], ["K", "1e", 0.5, 0.5, 0], ["Pa", "1f", 0, 0.5, 0.5], ["U", "1g", 0.5, 0, 0.5], ["Se", "2m", 0.237, 0, 0.7161], ["Se", "2n", 0.2572, 0.5, 0.2838]], "relaxed_in": "r²SCAN+rVV10", "starting_structure": "a calculated one from the Alexandria database"}, "ground_state": {"method": "r²SCAN+rVV10", "program": "our DFT code", "energy_above_hull_meV_per_atom": 14, "magnetic_order": "antiferromagnetic", "kind_of_order_is_decided_in_this_method": false}, "notes_on_the_results": {"notes": ["The remaining notes are on the crystal's structure and ground state.", "The magnetic order is undecided, since the lowest states are too close to rank with confidence."]}, "run_times": {"this_property": ["Our DFT code, r²SCAN+rVV10 single point with Bader charges (16 atoms, 192 k-points, spin-polarised): 3.6 min on 16 vCPUs (Intel Xeon)."]}}